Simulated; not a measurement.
{"formula": "CaOs2P2", "space_group": "I4/mmm", "property": "relaxed structure and formation energy", "method": {"name": "r²SCAN", "program": "our DFT code", "known_error": "On compounds other than oxides and halides in our tests, it missed measured formation enthalpies by 0.06 eV per atom and volumes by 1.6% on average. Its competing phases and elements may have used any of our builds. Put on one zero, their energies agreed within 0.13 meV per atom in nine of ten, but about one magnetic run in fifty ended in another state."}, "notes": ["A learned potential took the relaxation's first steps, and DFT finished it. No distortion of lower symmetry was looked for, except any that an order of spins or orbitals brings, so the crystal may be unstable against one.", "The values with spin–orbit coupling rest on a further run, with no atom moved. All the others leave it out. In our tests on six compounds, our DFT code and VASP differed by 0.01 eV per atom on average in the coupling's effect on the formation energy.", "The hull is built from a list of measured and predicted phases of these elements, in the same method. Most of those were relaxed by a learned potential and then loosely by DFT, which in a few left the potential's cell as it was.", "In our tests the cohesive energies of 22 transition metals missed by 0.4 eV per atom on average, and a compound carries its elements' errors in proportion.", "The states at the Fermi level are averaged over about 0.1 eV.", "The formation energy is relative to fcc Ca, hcp Os and black P (measured enthalpies usually start from red P or else from white P, which lies higher).", "Our list of phases has no other structure of this formula, so none was compared."], "structure": {"cell": {"a": 4.083, "c": 9.737}, "sites": [["Ca", "2a", 0, 0, 0], ["Os", "4d", 0, 0.5, 0.25], ["P", "4e", 0, 0, 0.3667]], "relaxed_in": "r²SCAN", "before_relaxation": {"source": "a calculated one, made by putting other elements into a structure from the Materials Project or the Crystallography Open Database and relaxing it with the learned potential PET-OMat", "space_group": "I4/mmm", "cell": {"a": 4.111, "c": 9.772}, "sites": [["Ca", "2a", 0, 0, 0], ["Os", "4d", 0, 0.5, 0.25], ["P", "4e", 0, 0, 0.3674]]}}, "values": {"formation_energy_eV_per_atom": -0.738, "energy_above_hull_meV_per_atom": 0, "cohesive_energy_eV_per_atom": 5.76, "band_gap_eV": 0.0, "states_at_fermi_level_per_eV_per_atom": 0.26, "unenhanced_sommerfeld_coefficient_mJ_per_K2_per_mol_of_atoms": 0.61, "density_g_per_cm3": 9.87, "volume_Å3_per_atom": 16.23, "magnetic_order": "none", "formation_energy_with_spin_orbit_eV_per_atom": -0.71, "band_gap_with_spin_orbit_eV": 0.0, "states_at_fermi_level_with_spin_orbit_per_eV_per_atom": 0.28, "dimensions_of_bonding": 3, "is_polar": false, "nearest_neighbours_Å": {"Os–P": 2.34, "Ca–P": 3.17}, "neighbours": {"Ca": "8 P at 3.17 Å and 8 Os at 3.18 Å [2 more P at 3.57 Å]", "Os": "4 P at 2.34 Å and 4 Os at 2.89 Å [OsP₄ tetrahedron, angles 104 to 122°]", "P": "4 Os at 2.34 Å, 1 P at 2.60 Å and 4 Ca at 3.17 Å"}, "lowest_mixture_of_other_formulas": [{"formula": "OsP2", "space_group": "Pnnm", "share_of_atoms": 0.375, "formation_energy_eV_per_atom": -0.607, "structure_is_from": "the Materials Project"}, {"formula": "Ca4P3", "space_group": "Pbam", "share_of_atoms": 0.35, "formation_energy_eV_per_atom": -1.341, "structure_is_by_analogy": true}, {"formula": "Os", "share_of_atoms": 0.275}], "energy_above_that_mixture_meV_per_atom": -41}, "notes_on_the_results": {"notes": ["Through its 8 P, Ca shares faces with 4 Ca, edges with 4 Ca and 8 Os, and corners with 16 Os. Through its 4 P, Os shares edges with 4 Ca and 4 Os, and corners with 8 Ca and 4 Os (Os–P–Os 122°).", "The relaxed crystal is itself among the listed phases, one built by analogy with a form of CaRu₂P₂.", "No lower state came from starting with parallel spins."]}, "run_times": {"relaxation_and_ground_state": ["Our DFT code, r²SCAN single point, 5 runs (5 atoms): from 5 s (128 k-points, spin-polarised) to 8 s (1,125 k-points) on 4 vCPUs (Intel Xeon), summing to 30 s.", "Our DFT code, r²SCAN relaxation (5 atoms, 512 k-points, 6 steps): 14 s on 4 vCPUs (Intel Xeon).", "Our DFT code, r²SCAN single point with band energies (5 atoms, 512 k-points, bands at 284 k-points): 11 s on 4 vCPUs (Intel Xeon).", "Our DFT code, r²SCAN single point with density of states (5 atoms, 243 k-points, 1,944-point k-mesh for the density of states): 7 s on 4 vCPUs (Intel Xeon).", "Our DFT code, r²SCAN+SOC single point with density of states (5 atoms, 243 k-points, 1,944-point k-mesh for the density of states): 12 s on 16 vCPUs (Intel Xeon).", "Together these used 7.3 vCPU-minutes."]}}